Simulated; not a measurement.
{"material": "amorphous SiO₂/largely crystalline HfO₂ with an oxide layer of 75% Ca and 25% Ti", "family": "dipole layers between amorphous silica and largely crystalline hafnia", "design": {"dopant": "Ti", "codopant": "Ca", "share": 75}, "added_cations_1e14_per_cm2": {"Ca": 5.44, "Ti": 1.81}, "method": "Learned potentials made this structure. NEP89 quenched the two films, and PET-MAD relaxed them, and then, with every mass set to 25 u, melted the middle of the stack at 5000 K, held it at 3200 K for 4.5 ps, cooled it to 1400 K in 9 ps and then to 100 K, and relaxed it. r²SCAN at 500 eV (PAW, Γ point, dipole correction) then relaxed it for up to 12 steps, towards 0.12 eV/Å. Atoms tagged 0 stayed where the potentials put them, and those tagged 2 moved as one body. The undoped stacks' and crystalline oxides' values were calculated beforehand in the DFT code, with the same PAW files. A threshold shift is the vacuum step of a blank, which is the same stack with a layer of HfO₂, less this stack's.", "check_against_measurements": "This method missed its check: for six elements, differences between mean shifts were 0.32 V off, where 0.25 was allowed and predicting no change gives 0.44. That supports a large change's direction, and not its size. The other quantities are unchecked. No measured shift was compared for Ca. Measured with Ti alone, in other stacks: about +0.25 V for 1 nm of its oxide (Maeng et al., Applied Physics Letters 96, 082905, 2010).", "limits": "There is no silicon channel, gate metal or fixed charge, and the layer was put at the interface by hand. The potentials have no explicit long-range electrostatics. PET-MAD's energies favour large dipoles more than r²SCAN's do, so it probably exaggerates differences between layers. The slab's free faces can set its gap. The melt's height is fixed by an assumed volume for each oxide, which the added thickness mostly repeats.", "note": "This is one small glass. Its step scatters from glass to glass by 0.6 to 1.2 V, depending on the layer, so only the mean of many is a prediction. A state's shares are as the DFT code divides it among the atoms, and another division would give other shares.", "zero_of_the_shifts": "The blank only adds HfO₂ to HfO₂, which should shift nothing, yet its vacuum step lies 0.26 ± 0.05 V from that of the stack with no layer, for an unknown cause. So the zero of these shifts is unsure by about that much, and those from the blank were mostly more negative than the measured ones.", "threshold_shift_of_all_cells_V": {"mean": -0.563, "standard_error": 0.072, "cells": 128, "mean_from_the_stack_with_no_layer": -0.298}, "r2SCAN": {"vacuum_step_hafnia_less_silica_eV": -1.346, "slab_gap_eV": 2.98, "highest_filled_state_shares": {"Si": 0.04, "O": 0.94, "Hf": 0.01, "Ti": 0.0, "Ca": 0.02}, "lowest_empty_state_shares": {"Si": 0.01, "O": 0.25, "Hf": 0.05, "Ti": 0.69, "Ca": 0.01}, "threshold_shift_V": -0.046, "largest_force_left_eV_per_angstrom": 0.117, "dopants": {"Ca": {"effective_coordination_number": 4.57, "oxygen_bond_angstrom": 2.322, "share_of_its_oxygens_on_Si": 0.5, "share_of_its_oxygens_on_Hf": 0.62}, "Ti": {"effective_coordination_number": 3.86, "oxygen_bond_angstrom": 1.809, "share_of_its_oxygens_on_Si": 0.38, "share_of_its_oxygens_on_Hf": 0.5}}, "Si_O_Si_bridges": 40, "oxygens_on_one_Si": 16, "O_O_bonds": 0}, "structure_from_the_learned_potentials": {"cell_angstrom": [10.5, 10.5, 29.0], "elements": "Si O O O O O O O O O Si Si O Si O O O O O Si O O Si Si Si O O Si O O O O O Si Si Si Si O O O Si O Si O O Si O Si O O O O O O O Si Si O O Si O Si Si O O Si O O O O O Si Hf Hf O Hf Hf O O O Hf O Hf O O O O O O O O O O O Hf Hf O O O O O O O O O O O Hf O O O Hf O Hf Hf O Hf O O Hf O Hf Hf O O Hf O O Hf O O Hf Hf O Hf O O O Hf O Hf O O Hf Ti O O O O Ca O Ti O O Ca O O Ca Ca O Ca Ca", "tags": "010010000000111110100001100110100011110101010110101010110010011000011110111212122212222222211122112221121221121212111212122211122111212111121221111111111111111111", "positions_angstrom": [[1.001, 0.464, 6.378], [1.493, 5.082, 11.713], [0.733, 9.462, 5.752], [10.414, 1.648, 6.037], [4.097, 4.761, 12.018], [9.079, 9.995, 8.716], [3.467, 5.588, 7.591], [7.79, 6.24, 5.39], [2.524, 7.428, 5.765], [0.857, 7.606, 7.703], [3.625, 1.691, 6.842], [9.263, 5.832, 5.973], [6.395, 0.968, 12.76], [1.682, 8.272, 13.005], [6.145, 4.14, 13.983], [7.321, 9.155, 16.151], [5.649, 8.375, 12.371], [1.061, 4.887, 7.94], [9.446, 5.433, 12.232], [0.24, 6.236, 8.333], [2.949, 3.075, 7.329], [9.174, 3.035, 8.07], [0.988, 7.881, 6.101], [4.586, 8.114, 13.563], [2.693, 4.067, 11.437], [4.939, 6.402, 5.442], [7.831, 2.153, 6.012], [8.488, 8.118, 16.271], [0.065, 6.335, 9.904], [4.55, 7.909, 7.523], [4.891, 1.948, 10.251], [6.599, 3.22, 8.07], [0.977, 0.293, 7.984], [2.572, 4.368, 8.203], [0.299, 10.171, 11.558], [0.062, 10.402, 9.228], [0.185, 6.026, 11.495], [7.295, 9.181, 10.597], [10.41, 6.859, 5.381], [3.19, 7.786, 12.777], [3.802, 6.824, 6.558], [7.931, 2.173, 10.176], [9.294, 2.764, 6.446], [7.579, 4.705, 9.828], [5.089, 1.95, 6.174], [5.746, 8.656, 10.824], [2.991, 4.164, 9.758], [7.906, 3.385, 9.047], [7.878, 3.065, 15.792], [3.947, 0.714, 8.076], [0.606, 7.466, 12.17], [9.305, 6.053, 7.597], [0.11, 0.988, 10.5], [6.349, 5.993, 7.552], [4.418, 1.82, 14.348], [9.304, 2.82, 16.508], [7.565, 9.588, 9.046], [6.233, 4.165, 5.616], [0.539, 9.201, 10.227], [6.339, 5.727, 5.946], [6.504, 0.295, 8.82], [5.003, 0.665, 9.328], [0.108, 7.446, 15.421], [2.498, 0.951, 5.931], [7.126, 8.416, 8.027], [6.422, 2.822, 6.483], [9.533, 4.225, 5.721], [5.072, 6.825, 14.352], [5.582, 7.319, 9.869], [2.524, 2.625, 12.042], [4.692, 9.839, 10.355], [5.906, 7.376, 8.258], [1.94, 2.937, 19.508], [6.89, 10.446, 17.773], [3.111, 0.902, 16.505], [8.791, 6.991, 23.191], [5.279, 8.021, 19.456], [1.787, 8.245, 21.606], [6.998, 4.102, 19.949], [1.79, 0.27, 21.801], [3.54, 9.657, 22.09], [5.289, 8.245, 21.608], [0.319, 5.344, 18.008], [0.043, 5.841, 23.614], [3.54, 3.034, 23.561], [8.79, 5.518, 21.804], [0.04, 8.281, 23.563], [5.288, 2.995, 21.605], [7.036, 3.033, 23.56], [7.039, 8.284, 23.566], [3.541, 0.594, 23.615], [3.547, 4.224, 19.96], [1.808, 9.221, 17.924], [3.577, 6.856, 19.859], [3.54, 4.406, 22.09], [0.04, 9.656, 22.092], [3.413, 4.639, 14.973], [1.964, 4.018, 17.783], [0.04, 3.033, 23.559], [7.039, 0.594, 23.619], [1.79, 2.996, 21.605], [6.976, 6.875, 19.728], [5.132, 6.781, 17.833], [3.54, 5.843, 23.617], [9.223, 4.055, 17.641], [8.789, 8.245, 21.608], [5.292, 0.27, 21.8], [8.596, 7.947, 19.527], [10.391, 6.827, 19.382], [5.289, 5.52, 21.801], [0.116, 9.399, 19.9], [7.039, 9.656, 22.094], [1.978, 6.564, 17.972], [1.791, 6.99, 23.188], [3.234, 0.121, 18.395], [9.36, 1.41, 17.37], [6.633, 2.279, 14.369], [8.789, 0.269, 21.805], [5.08, 4.042, 17.85], [5.29, 1.741, 23.188], [6.749, 1.628, 18.824], [8.79, 1.742, 23.19], [5.289, 6.991, 23.19], [7.038, 5.844, 23.614], [3.459, 9.358, 19.977], [3.677, 5.508, 18.285], [6.847, 9.418, 19.852], [0.04, 0.594, 23.615], [1.791, 1.743, 23.188], [0.249, 4.058, 19.844], [3.716, 1.718, 19.454], [1.785, 7.9, 19.517], [7.038, 4.407, 22.09], [1.276, 1.214, 18.698], [0.041, 4.407, 22.089], [8.379, 2.508, 13.262], [10.123, 8.717, 16.452], [9.021, 7.336, 14.892], [0.037, 10.243, 18.017], [1.792, 5.521, 21.798], [8.131, 1.212, 11.86], [3.536, 8.284, 23.56], [8.789, 2.995, 21.606], [5.407, 2.958, 19.466], [4.526, 0.449, 15.462], [5.014, 9.702, 17.88], [0.321, 5.995, 16.049], [8.674, 9.604, 18.323], [9.428, 10.228, 12.368], [5.48, 4.238, 10.181], [1.305, 8.07, 14.57], [4.604, 5.098, 13.841], [8.407, 7.059, 17.5], [4.335, 9.477, 14.383], [6.976, 5.355, 17.93], [1.577, 9.872, 12.554], [0.015, 3.061, 15.505], [2.236, 2.905, 15.507], [4.025, 1.031, 12.18], [6.186, 0.984, 16.041], [9.047, 4.556, 14.081], [8.729, 2.686, 19.442]]}, "structure_after_r2SCAN": {"cell_angstrom": [10.5, 10.5, 29.0], "elements": "Si O O O O O O O O O Si Si O Si O O O O O Si O O Si Si Si O O Si O O O O O Si Si Si Si O O O Si O Si O O Si O Si O O O O O O O Si Si O O Si O Si Si O O Si O O O O O Si Hf Hf O Hf Hf O O O Hf O Hf O O O O O O O O O O O Hf Hf O O O O O O O O O O O Hf O O O Hf O Hf Hf O Hf O O Hf O Hf Hf O O Hf O O Hf O O Hf Hf O Hf O O O Hf O Hf O O Hf Ti O O O O Ca O Ti O O Ca O O Ca Ca O Ca Ca", "tags": "010010000000111110100001100110100011110101010110101010110010011000011110111212122212222222211122112221121221121212111212122211122111212111121221111111111111111111", "positions_angstrom": [[1.001, 0.464, 6.378], [1.454, 5.061, 11.687], [0.733, 9.462, 5.752], [10.414, 1.648, 6.037], [4.058, 4.745, 12.028], [9.079, 9.995, 8.716], [3.467, 5.588, 7.591], [7.79, 6.24, 5.39], [2.524, 7.428, 5.765], [0.857, 7.606, 7.703], [3.625, 1.691, 6.842], [9.263, 5.832, 5.973], [6.349, 0.944, 12.749], [1.618, 8.233, 13.029], [6.085, 4.074, 13.987], [7.267, 9.095, 16.173], [5.579, 8.346, 12.36], [1.061, 4.887, 7.94], [9.422, 5.404, 12.256], [0.24, 6.236, 8.333], [2.949, 3.075, 7.329], [9.174, 3.035, 8.07], [0.988, 7.881, 6.101], [4.533, 8.064, 13.559], [2.663, 4.054, 11.424], [4.939, 6.402, 5.442], [7.831, 2.153, 6.012], [8.422, 8.043, 16.304], [0.035, 6.332, 9.903], [4.55, 7.909, 7.523], [4.89, 1.943, 10.257], [6.599, 3.22, 8.07], [0.977, 0.293, 7.984], [2.572, 4.368, 8.203], [0.274, 10.15, 11.557], [0.065, 10.394, 9.229], [0.141, 6.002, 11.49], [7.27, 9.189, 10.6], [10.41, 6.859, 5.381], [3.123, 7.726, 12.808], [3.802, 6.824, 6.558], [7.928, 2.176, 10.178], [9.294, 2.764, 6.446], [7.577, 4.71, 9.821], [5.089, 1.95, 6.174], [5.726, 8.648, 10.819], [2.989, 4.156, 9.756], [7.906, 3.385, 9.047], [7.838, 2.992, 15.791], [3.947, 0.714, 8.076], [0.554, 7.44, 12.175], [9.305, 6.053, 7.597], [0.129, 0.973, 10.504], [6.349, 5.993, 7.552], [4.368, 1.767, 14.364], [9.255, 2.736, 16.52], [7.565, 9.588, 9.046], [6.233, 4.165, 5.616], [0.534, 9.187, 10.224], [6.339, 5.727, 5.946], [6.504, 0.295, 8.82], [5.002, 0.663, 9.326], [0.047, 7.384, 15.462], [2.498, 0.951, 5.931], [7.126, 8.416, 8.027], [6.422, 2.822, 6.483], [9.533, 4.225, 5.721], [5.036, 6.777, 14.344], [5.574, 7.315, 9.866], [2.498, 2.607, 12.023], [4.68, 9.837, 10.348], [5.906, 7.376, 8.258], [1.87, 2.825, 19.556], [6.815, 10.352, 17.805], [3.063, 0.836, 16.552], [8.707, 6.843, 23.241], [5.198, 7.909, 19.505], [1.703, 8.097, 21.657], [6.918, 3.988, 19.994], [1.706, 0.122, 21.851], [3.456, 9.509, 22.14], [5.206, 8.097, 21.659], [0.252, 5.244, 18.053], [-0.041, 5.693, 23.664], [3.456, 2.886, 23.612], [8.706, 5.37, 21.855], [-0.044, 8.133, 23.613], [5.204, 2.847, 21.655], [6.952, 2.885, 23.611], [6.955, 8.136, 23.616], [3.457, 0.446, 23.665], [3.472, 4.108, 20.013], [1.73, 9.126, 17.97], [3.502, 6.74, 19.913], [3.456, 4.258, 22.14], [-0.044, 9.508, 22.143], [3.383, 4.598, 15.012], [1.899, 3.912, 17.83], [-0.043, 2.885, 23.61], [6.955, 0.446, 23.67], [1.706, 2.848, 21.655], [6.901, 6.768, 19.767], [5.052, 6.675, 17.884], [3.457, 5.695, 23.668], [9.165, 3.957, 17.665], [8.705, 8.097, 21.659], [5.208, 0.122, 21.851], [8.513, 7.852, 19.568], [10.302, 6.726, 19.414], [5.205, 5.372, 21.852], [0.035, 9.278, 19.952], [6.956, 9.508, 22.145], [1.903, 6.462, 18.035], [1.708, 6.842, 23.239], [3.166, 0.014, 18.429], [9.313, 1.32, 17.361], [6.587, 2.22, 14.383], [8.705, 0.121, 21.856], [5.0, 3.929, 17.899], [5.207, 1.593, 23.239], [6.682, 1.544, 18.831], [8.706, 1.594, 23.24], [5.205, 6.843, 23.241], [6.954, 5.696, 23.665], [3.366, 9.247, 20.021], [3.601, 5.404, 18.344], [6.767, 9.3, 19.903], [-0.043, 0.446, 23.666], [1.707, 1.595, 23.238], [0.176, 3.954, 19.885], [3.642, 1.612, 19.482], [1.704, 7.8, 19.565], [6.954, 4.259, 22.14], [1.2, 1.102, 18.783], [-0.043, 4.259, 22.14], [8.339, 2.458, 13.28], [10.053, 8.639, 16.505], [8.961, 7.267, 14.931], [-0.037, 10.152, 18.074], [1.709, 5.373, 21.848], [8.089, 1.191, 11.857], [3.452, 8.136, 23.61], [8.705, 2.847, 21.656], [5.332, 2.842, 19.508], [4.465, 0.398, 15.476], [4.945, 9.596, 17.941], [0.271, 5.936, 16.094], [8.595, 9.532, 18.382], [9.398, 10.217, 12.357], [5.481, 4.233, 10.194], [1.222, 8.03, 14.592], [4.556, 5.047, 13.852], [8.317, 6.986, 17.531], [4.285, 9.419, 14.392], [6.894, 5.258, 17.97], [1.53, 9.833, 12.581], [-0.024, 3.007, 15.531], [2.209, 2.862, 15.578], [4.0, 1.022, 12.17], [6.123, 0.913, 16.062], [9.024, 4.49, 14.094], [8.66, 2.602, 19.48]]}, "run_times": ["melt and quench of 2 cells with the learned potential PET-MAD, 64 runs (162 atoms): 3,599 to 6,695 s each on 4 vCPUs (AMD EPYC, Intel Xeon).", "r²SCAN relaxation, 128 runs (162 atoms): 122 to 796 s each on 16 vCPUs (AMD EPYC, Intel Xeon).", "HSE06 single point, 4 runs (162 atoms): 448 to 781 s each on 16 vCPUs (AMD EPYC, Intel Xeon)."]}